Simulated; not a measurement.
{"material": "amorphous Si₃N₄", "defect": "Fe in place of Si", "method": "These results are calculated by density functional theory, in the hybrid HSE06 unless a key names another functional. The film is modelled by 6 periodic cells, with no surface, which were chosen from 32 for a low energy, a wide gap and few dangling bonds. First learned NEP potentials quenched them from the melt at about 20 K/ps and a chosen density, with springs against gas molecules, and the learned PET-MAD-S 1.6 annealed those. r²SCAN then aged each by keeping whichever of over 100 local disturbances lowered it, and r²SCAN+rVV10 relaxed it to zero stress. Plain r²SCAN then relaxed its atoms once more. Each site is a random Si atom of a cell. The film only relaxes about the defect, and isn't melted or annealed with it, so an impurity that was there during growth may be bonded otherwise. Our plane-wave PAW DFT code relaxed each charge at fixed volume and spin, first in r²SCAN (500 eV) from distorted starts and from the neighbouring charges' structures, and then in HSE06 (450 eV) from the best of those, at Γ. Spin–orbit coupling and zero-point motion are left out. Charged cells have Kumagai and Oba's correction, and vertical levels that of Gake et al., both in our own code, with the film's dielectric constants from perturbation theory in r²SCAN, at Γ in one to three of its cells.", "known_error": "In our tests, mostly on vacancies, H and main-group guests in oxides and nitrides, a site's thermodynamic level in HSE06 moved by 0.05 eV in VASP at the same structures (root mean square), by 0.2 in a cell four times as large, and by 0.2 with 60% more starts, which moved a mean of six sites by 0.1. Most hardly moved, and a few by 1 eV or more. Those starts moved HSE06's vertical levels by 0.4 eV, and formation energies in both HSE06 and r²SCAN by 0.2, apart from two sites in Si₃N₄. Where we compared them, HSE06's gaps of such cells lay from about 1.5 eV under measured ones (SiO₂ and AlN) to about 1 over (Nb₂O₅), so whether a level near an edge is in a real film's gap isn't settled.", "check_against_measurements": "We found no measured level of an identified defect in an amorphous nitride. In HSE06, eleven vertical levels in amorphous oxides were 0.9 eV from measured absorption, photoemission and detrapping energies (root mean square), which misses our bar of 0.6, though an absorption also has the attraction that these leave out. The error in a change was 1.2 eV, against 2.1 for predicting none. HSE06's thermodynamic levels in two silicate glasses failed against redox potentials in melts: under 80% of pairs were in order, and changes were worse than predicting none. A melt compensates each charge and these cells don't, and the errors follow the defect's charge, by about 1 eV for each unit.", "definitions": "A level is the Fermi level at which two relaxed charges are equal in energy, whatever barrier lies between them. A vertical level keeps the atoms of its first charge, and has no attraction between electron and hole. Each method's edges are its own highest filled and lowest empty levels of the same cell with nothing added. They can be tail states, and they and the film's own traps can lie on the miscoordinated atoms that a fast quench leaves. U is the level at which a charge gains an electron less that at which it loses one. It is given only at sites where every carrier is on or beside the defect, and the spin on the Fe changes in both steps with no bond between anions made or broken, so its mean needn't be the difference of the mean levels. A carrier counts as spread if under about half of it lies in a sphere of 15 atoms' volume. So small a cell can't hold a shallow, hydrogen-like state. A state with no unpaired electron is spin-restricted. Each method has its own state of each charge, which is the lowest that it found, except that one with a spread carrier has to be 0.7 eV lower to count, and one with a carrier trapped elsewhere 0.5 eV. Charges that weren't tried can be lower, as the film itself can trap further carriers. A bond is any contact within 0.45 Å of the covalent radii's sum that no third atom bridges at over 80°. Formation energies have the Fermi level at the method's own valence edge, and exchange atoms with bcc Fe and Si. They leave out what the glass itself gained, where undoing the defect shows a gain. If the Fe held all the change, its formal valence would be the charge plus 4. An atom's spin or share is that in its Voronoi cell.", "charges_tried": ["+1", "0", "−1", "−2", "−3"], "site": "3 of 6", "place_angstrom": [7.75, 2.52, 5.39], "bonds_of_the_Si_that_was_there_in_r2scan": "N at 1.70, N at 1.72, N at 1.72, N at 1.74 Å", "the_host_cells_atoms_by_number_of_bonds_in_r2scan": {"N": {"2": 2, "3": 58, "4": 4}, "Si": {"4": 46, "5": 2}}, "structure_before_relaxing_made_from_the_r2scan_host": {"lattice_angstrom": [[10.363, -0.041, -0.136], [-0.044, 10.863, -0.003], [-0.137, -0.004, 10.615]], "positions_angstrom": {"N1": [3.04, 2.51, 8.43], "N2": [-0.09, 9.05, 1.24], "N3": [1.96, 9.87, 6.26], "N4": [-0.07, 11.38, 4.75], "N5": [0.28, 3.41, 8.57], "N6": [6.81, 1.57, 6.49], "N7": [0.49, 6.35, 8.91], "N8": [5.92, 7.85, 3.99], "N9": [4.31, 0.57, 6.84], "N10": [3.05, 3.86, 4.14], "N11": [4.93, 1.54, 4.39], "N12": [10.06, 4.34, 0.41], "N13": [9.51, 6.53, 1.94], "N14": [2.11, 1.58, 4.83], "N15": [7.26, 5.48, 0.38], "N16": [8.99, 7.84, 4.51], "N17": [4.69, 0.67, 9.92], "N18": [4.78, 9.0, 10.05], "N19": [0.64, 0.8, 7.42], "N20": [9.69, 5.72, 6.24], "N21": [2.15, 7.24, 5.91], "N22": [6.83, 2.34, 9.8], "N23": [4.6, 6.34, 0.4], "N24": [0.63, 3.12, 2.92], "N25": [9.13, 1.8, 0.97], "N26": [2.05, 4.66, 6.71], "N27": [8.69, 7.51, 9.84], "N28": [7.23, 5.23, 6.66], "N29": [8.1, 3.93, 2.38], "N30": [4.66, 8.51, 6.81], "N31": [4.69, 3.41, 6.43], "N32": [3.4, 6.92, 8.5], "N33": [0.88, 5.75, 4.14], "N34": [4.54, 5.79, 5.53], "N35": [4.69, 3.61, 0.44], "N36": [1.81, 2.39, 0.62], "N37": [10.05, 8.76, 7.19], "N38": [7.55, 8.2, 1.79], "N39": [2.55, 10.18, 0.77], "N40": [6.65, 3.65, 4.76], "N41": [8.69, -0.62, 2.88], "N42": [6.31, 1.79, 1.8], "N43": [3.6, 1.41, 2.37], "N44": [8.1, 1.71, 3.92], "N45": [7.56, 7.81, 6.54], "N46": [8.73, 0.95, 8.56], "N47": [0.87, 8.62, 3.64], "N48": [9.04, 2.95, 6.47], "N49": [3.75, 7.38, 2.89], "N50": [0.96, 0.48, 2.42], "N51": [7.62, 5.99, 4.08], "N52": [3.59, 9.48, 4.52], "N53": [2.67, 10.45, 8.66], "N54": [5.63, 10.14, 2.57], "N55": [8.56, 5.0, 8.76], "N56": [6.17, 7.05, 8.76], "N57": [2.23, 7.42, 0.35], "N58": [7.39, 10.55, 0.2], "N59": [5.56, 5.2, 2.7], "N60": [2.22, 4.71, 9.71], "N61": [8.18, 10.38, 5.86], "N62": [0.71, 9.08, 9.41], "N63": [2.53, 4.99, 1.76], "N64": [6.62, 9.94, 8.14], "Si65": [9.86, 1.98, 7.73], "Si66": [3.51, 10.14, 10.1], "Si67": [7.54, 6.21, 9.46], "Si68": [3.42, 2.16, 3.93], "Si69": [7.61, 0.29, 7.33], "Si70": [-0.07, 7.1, 3.56], "Si71": [3.61, 1.02, 8.36], "Si72": [1.25, 0.56, 5.87], "Si73": [4.93, 6.43, 3.76], "Si74": [6.28, 8.32, 7.52], "Si75": [5.98, 10.22, 9.72], "Si76": [1.0, 5.84, 5.91], "Si77": [5.22, 0.94, 2.8], "Si78": [3.81, 9.92, 6.21], "Si79": [7.52, 7.58, 3.44], "Si80": [2.05, 8.69, 4.9], "Si81": [8.7, 0.21, 4.36], "Si82": [1.98, 3.71, 8.28], "Si83": [2.07, 6.41, 9.5], "Si84": [8.74, 4.54, 7.14], "Si85": [10.15, 4.77, 9.37], "Si86": [2.92, 3.82, 0.46], "Si87": [9.01, 7.86, 0.9], "Si88": [2.27, 0.89, 1.43], "Si89": [0.0, 9.91, 2.71], "Si90": [6.99, 4.6, 3.44], "Si91": [5.61, 5.08, 0.93], "Si92": [0.8, 1.6, 3.7], "Si93": [5.21, 1.77, 6.05], "Si94": [1.71, 4.5, 3.22], "Si95": [7.26, 9.9, 1.81], "Si96": [1.07, 9.98, 7.97], "Si97": [3.63, 7.11, 6.8], "Si98": [0.2, 2.86, 1.2], "Si99": [5.88, 4.57, 6.0], "Si100": [3.42, 4.32, 5.73], "Si101": [7.94, 2.22, 2.23], "Si102": [5.66, 2.2, 0.15], "Si103": [3.22, 6.58, 1.46], "Si104": [8.75, 5.05, 1.27], "Si105": [8.83, 8.81, 6.04], "Si106": [4.71, 7.31, 9.63], "Si107": [1.38, 8.93, 0.37], "Si108": [10.0, 7.84, 8.69], "Si109": [8.15, 6.4, 5.68], "Si110": [8.03, 1.26, 10.16], "Si111": [4.7, 8.87, 3.36], "Fe112": [7.75, 2.52, 5.39]}}, "gap_in_hse06_ev": 4.19, "gap_in_r2scan_ev": 3.3, "levels": [{"charges": "+1/0", "above_valence_edge_in_hse06_ev": 0.53, "below_conduction_edge_in_hse06_ev": 3.65, "above_valence_edge_in_r2scan_ev": -0.01, "notes_on_hse06": ["Here a carrier lies mainly on the film's atoms beyond the defect's first neighbours at charge +1, in a trap that the film has anyway or that the defect made."]}, {"charges": "0/−1", "above_valence_edge_in_hse06_ev": 0.86, "below_conduction_edge_in_hse06_ev": 3.33, "above_valence_edge_in_r2scan_ev": 0.77}, {"charges": "−1/−2", "above_valence_edge_in_hse06_ev": 2.31, "below_conduction_edge_in_hse06_ev": 1.88, "above_valence_edge_in_r2scan_ev": 1.81}, {"charges": "−2/−3", "above_valence_edge_in_hse06_ev": 3.8, "below_conduction_edge_in_hse06_ev": 0.38, "above_valence_edge_in_r2scan_ev": 2.99}], "vertical_levels": [{"from_charge": "0", "to_charge": "−1", "above_valence_edge_in_hse06_ev": 1.61, "below_conduction_edge_in_hse06_ev": 2.58}, {"from_charge": "−1", "to_charge": "0", "above_valence_edge_in_hse06_ev": 0.23, "below_conduction_edge_in_hse06_ev": 3.95}, {"from_charge": "−1", "to_charge": "−2", "above_valence_edge_in_hse06_ev": 3.45, "below_conduction_edge_in_hse06_ev": 0.73}, {"from_charge": "−2", "to_charge": "−1", "above_valence_edge_in_hse06_ev": 1.34, "below_conduction_edge_in_hse06_ev": 2.85}, {"from_charge": "−3", "to_charge": "−2", "above_valence_edge_in_hse06_ev": 2.84, "below_conduction_edge_in_hse06_ev": 1.34}], "u_by_charge_in_hse06_ev": {"−1": 1.45, "−2": 1.5}, "states_in_hse06": [{"charge": "+1", "unpaired_electrons": 3, "carriers": "some trapped elsewhere in the film", "lowest_of_the_charges_tried_at_fermi_levels": "below 0.53 eV", "formation_energy_in_r2scan_ev": 4.19, "correction_included_in_hse06_ev": 0.29, "bonds_of_the_added_Fe": "N at 1.81, N at 1.84, N at 1.86, N at 1.88 Å", "atoms_with_most_spin": [{"atom": "Fe112", "spin": 3.49}, {"atom": "N22", "spin": -0.8, "from_the_added_atom_angstrom": 4.6, "bonds": "Si at 1.71, Si at 1.74 Å"}, {"atom": "N40", "spin": 0.19, "from_the_added_atom_angstrom": 1.8, "bonds": "Si at 1.65, Si at 1.71, Fe at 1.84 Å"}, {"atom": "N44", "spin": 0.15, "from_the_added_atom_angstrom": 1.9, "bonds": "Si at 1.68, Si at 1.71, Fe at 1.88 Å"}], "other_minima": [{"uncorrected_energy_over_this_in_hse06_ev": 0.0, "unpaired_electrons": 5}, {"uncorrected_energy_over_this_in_hse06_ev": 0.62, "unpaired_electrons": 5}, {"uncorrected_energy_over_this_in_hse06_ev": 1.15, "unpaired_electrons": 1, "carriers": "on or beside the defect"}], "unpaired_electrons_tried_in_either_method": [1, 3, 5], "starts": {"HSE06": 7, "r²SCAN": 16}, "largest_force_ev_per_angstrom": 0.013, "relaxed_positions_of_atoms_that_moved_over_0.15_angstrom": {"N6": [6.79, 1.64, 6.65], "N22": [6.92, 2.38, 9.95], "N28": [7.27, 5.1, 6.56], "N40": [6.43, 3.63, 4.62], "N48": [9.12, 2.9, 6.61], "Si110": [8.11, 1.15, 10.23]}}, {"charge": "0", "unpaired_electrons": 4, "carriers": "on or beside the defect", "lowest_of_the_charges_tried_at_fermi_levels": "above 0.53 eV and below 0.86 eV", "formation_energy_in_r2scan_ev": 4.18, "bonds_of_the_added_Fe": "N at 1.81, N at 1.84, N at 1.85, N at 1.87 Å", "atoms_with_most_spin": [{"atom": "Fe112", "spin": 3.47}, {"atom": "N40", "spin": 0.18, "from_the_added_atom_angstrom": 1.8, "bonds": "Si at 1.65, Si at 1.70, Fe at 1.85 Å"}, {"atom": "N44", "spin": 0.16, "from_the_added_atom_angstrom": 1.9, "bonds": "Si at 1.68, Si at 1.72, Fe at 1.87 Å"}], "other_minima": [{"uncorrected_energy_over_this_in_hse06_ev": 0.42, "unpaired_electrons": 2}], "unpaired_electrons_tried_in_either_method": [0, 2, 4], "starts": {"HSE06": 2, "r²SCAN": 20}, "largest_force_ev_per_angstrom": 0.036, "relaxed_positions_of_atoms_that_moved_over_0.15_angstrom": {"N28": [7.27, 5.11, 6.57], "N40": [6.43, 3.64, 4.62], "N48": [9.12, 2.89, 6.6]}}, {"charge": "−1", "unpaired_electrons": 5, "carriers": "on or beside the defect", "lowest_of_the_charges_tried_at_fermi_levels": "above 0.86 eV and below 2.31 eV", "formation_energy_in_r2scan_ev": 4.95, "correction_included_in_hse06_ev": 0.14, "bonds_of_the_added_Fe": "N at 1.88, N at 1.89, N at 1.89, N at 1.93 Å", "atoms_with_most_spin": [{"atom": "Fe112", "spin": 4.03}, {"atom": "N6", "spin": 0.2, "from_the_added_atom_angstrom": 1.9, "bonds": "Si at 1.65, Si at 1.69, Fe at 1.93 Å"}, {"atom": "N40", "spin": 0.17, "from_the_added_atom_angstrom": 1.9, "bonds": "Si at 1.63, Si at 1.68, Fe at 1.89 Å"}, {"atom": "N48", "spin": 0.16, "from_the_added_atom_angstrom": 1.9, "bonds": "Si at 1.71, Si at 1.72, Fe at 1.88 Å"}], "other_minima": [{"uncorrected_energy_over_this_in_hse06_ev": 0.49, "unpaired_electrons": 3}], "unpaired_electrons_tried_in_either_method": [1, 3, 5], "starts": {"HSE06": 2, "r²SCAN": 17}, "largest_force_ev_per_angstrom": 0.04, "relaxed_positions_of_atoms_that_moved_over_0.15_angstrom": {"N5": [0.35, 3.36, 8.73], "N40": [6.43, 3.67, 4.62], "N44": [8.06, 1.66, 3.76], "N48": [9.19, 2.98, 6.61]}}, {"charge": "−2", "unpaired_electrons": 4, "carriers": "on or beside the defect", "lowest_of_the_charges_tried_at_fermi_levels": "above 2.31 eV and below 3.80 eV", "formation_energy_in_r2scan_ev": 6.76, "correction_included_in_hse06_ev": 0.59, "bonds_of_the_added_Fe": "N at 1.89, N at 1.97, N at 1.98, N at 2.03 Å", "atoms_with_most_spin": [{"atom": "Fe112", "spin": 3.54}, {"atom": "N48", "spin": 0.12, "from_the_added_atom_angstrom": 1.9, "bonds": "Si at 1.69, Si at 1.69, Fe at 1.89 Å"}], "other_minima": [{"uncorrected_energy_over_this_in_hse06_ev": 0.65, "unpaired_electrons": 2}], "unpaired_electrons_tried_in_either_method": [0, 2, 4], "starts": {"HSE06": 2, "r²SCAN": 23}, "largest_force_ev_per_angstrom": 0.028, "relaxed_positions_of_atoms_that_moved_over_0.15_angstrom": {"N4": [-0.04, 10.85, 4.64], "N5": [0.37, 3.35, 8.74], "N11": [4.76, 1.44, 4.46], "N14": [1.81, 1.63, 4.79], "N28": [7.24, 5.14, 6.54], "N40": [6.47, 3.54, 4.53], "N41": [8.53, -0.65, 2.94], "N44": [8.89, 1.81, 3.66], "N48": [9.22, 2.96, 6.62], "Si68": [3.24, 2.1, 3.98], "Si72": [1.18, 0.43, 5.8], "Si89": [-0.03, 9.96, 2.9], "Si92": [0.39, 1.68, 3.65], "Si99": [5.91, 4.44, 5.84], "Si101": [8.07, 2.26, 2.15], "Fe112": [7.94, 2.48, 5.31]}}, {"charge": "−3", "unpaired_electrons": 3, "carriers": "on or beside the defect", "lowest_of_the_charges_tried_at_fermi_levels": "above 3.80 eV", "formation_energy_in_r2scan_ev": 9.75, "correction_included_in_hse06_ev": 1.54, "bonds_of_the_added_Fe": "N at 1.96, N at 1.99, N at 2.01, N at 2.03, Si at 2.21 Å", "atoms_with_most_spin": [{"atom": "Fe112", "spin": 3.1}, {"atom": "Si81", "spin": -0.22, "from_the_added_atom_angstrom": 2.2, "bonds": "N at 1.75, N at 1.76, N at 1.76, N at 1.85, Fe at 2.21 Å"}], "other_minima": [{"uncorrected_energy_over_this_in_hse06_ev": -0.14, "unpaired_electrons": 5, "carriers": "some trapped elsewhere in the film"}, {"uncorrected_energy_over_this_in_hse06_ev": 0.68, "unpaired_electrons": 1}], "unpaired_electrons_tried_in_either_method": [1, 3, 5], "starts": {"HSE06": 3, "r²SCAN": 21}, "largest_force_ev_per_angstrom": 0.013, "relaxed_positions_of_atoms_that_moved_over_0.15_angstrom": {"N4": [-0.1, 10.88, 4.65], "N5": [0.36, 3.36, 8.71], "N6": [6.74, 1.53, 6.63], "N11": [4.74, 1.44, 4.47], "N14": [1.79, 1.64, 4.79], "N24": [0.68, 3.22, 2.77], "N25": [9.2, 1.88, 0.81], "N28": [7.24, 5.11, 6.52], "N29": [8.04, 3.99, 2.23], "N40": [6.46, 3.54, 4.48], "N41": [8.49, -0.6, 3.0], "N44": [8.96, 1.9, 3.58], "N48": [9.18, 2.91, 6.58], "N50": [0.83, 0.57, 2.41], "Si68": [3.23, 2.1, 3.98], "Si72": [1.14, 0.44, 5.79], "Si81": [8.6, 0.33, 4.49], "Si89": [-0.08, 10.01, 2.95], "Si92": [0.37, 1.72, 3.64], "Si98": [0.26, 2.95, 1.09], "Si99": [5.92, 4.41, 5.8], "Si101": [8.1, 2.28, 2.13], "Fe112": [7.87, 2.29, 5.22]}}]}